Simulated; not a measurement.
{"formula": "Li2PuPd2P2", "space_group": "R-3m", "property": "band gap", "method": {"name": "HSE06, without phonons or spin–orbit coupling", "program": "dft", "known_error": "In our tests HSE06 closed several narrow gaps, of up to 0.3 eV, and an optical one of 0.75 eV. A zero can also be false where the real crystal has a lower symmetry."}, "notes": ["The remaining notes are on the crystal's structure and ground state.", "A partly filled 5f shell has several states in r²SCAN, and a calculation can end in one that is up to 0.1 eV per atom above the lowest, with another gap and another ranking of the magnetic orders. In our tests, r²SCAN's volumes for metals with moments on plutonium ran from 6% too small to 10% too large.", "The ground state's moments on plutonium are the spins alone, without the orbital moments that spin–orbit coupling brings. The real moments on plutonium, and their order, may be quite different, and in many such metals they vanish.", "DFT can miss strong correlation in the 5f bands of plutonium, so the real states at the Fermi level may be quite different.", "r²SCAN can give a metal moments that are too large, or that the real one lacks, and can choose the wrong order."], "caution": "Some of these results are doubtful; see the notes after them.", "values": {"band_gap_eV": 0.0}, "structure": {"cell": {"a": 4.12, "c": 22.81}, "sites": [["Li", "6c", 0, 0, 0.1418], ["Pu", "3a", 0, 0, 0], ["Pd", "6c", 0, 0, 0.4269], ["P", "6c", 0, 0, 0.2527]], "relaxed_in": "r²SCAN", "starting_structure": "a calculated one from the Alexandria database"}, "ground_state": {"method": "r²SCAN", "program": "dft", "energy_above_hull_meV_per_atom": 0, "band_gap_eV": 0.0, "band_gap_with_spin_orbit_eV": 0.0, "magnetic_order": "ferromagnetic", "kind_of_order_is_decided_in_this_method": false}, "notes_on_the_results": {"notes": ["Neither spin has a gap at the Fermi level in HSE06.", "HSE06's state is the lower of two that were found with the d or f orbitals filled differently, by 3 meV per atom.", "The remaining notes are on the crystal's structure and ground state.", "The magnetic order is undecided, since the lowest states are too close to rank with confidence."]}, "run_times": {"this_property": ["HSE06 single point with band energies, 3 runs (7 atoms, 196 k-points, bands at 5 k-points, spin-polarised): 4.0 to 17 min each on 16 vCPUs (Intel Xeon), summing to 29 min.", "PBEsol+U single point, 5 runs (7 atoms, 25 k-points, spin-polarised): 5 to 88 s each on 4 vCPUs (Intel Xeon), summing to 2.3 min.", "PBEsol+U search for the lowest filling of the orbitals (7 atoms, 25 k-points, spin-polarised, light settings): 30 s on 4 vCPUs (Intel Xeon).", "HSE06 single point with band energies, with its SCF unconverged, 2 runs (7 atoms, 196 k-points, bands at 5 k-points, spin-polarised): 71 s to 2.1 min each on 16 vCPUs (Intel Xeon).", "Together these used 8.8 vCPU-hours."]}}